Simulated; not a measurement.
{"material": "amorphous Ti₀.₈Ga₀.₂O₁.₉ on GaN", "family": "amorphous insulators on GaN and silicon carbide", "design": {"channel": "GaN", "host": "Ti", "guest": "Ga", "share": 0.2, "nitrogen": 0}, "what": "one periodic stack of amorphous Ti₀.₈Ga₀.₂O₁.₉ and GaN(0001), with two interfaces", "formula": "Ga128Ti32H18N120O85", "method": "Quenched from the melt with the learned potential PET-MAD, and partly relaxed in r²SCAN with the channel's inner planes held. The barriers use this stack's line-up, HSE06 edges for the channel, and dielectric-dependent PBE0 edges for the vibrating glass. The channel is two mirrored halves, whose backs are capped with hydrogen and face each other across a gap.", "check_against_measurements": {"summary": "Barriers for holes were compared with 18 photoemission values from three groups, mostly of simple oxides on GaN. A change of insulator within one group's values was 0.63 eV off, against 1.03 eV for predicting no change, but among the metal oxides alone it was hardly better than predicting no change. Barriers for electrons failed the same check (1.6 eV off, no better than no change), and oxynitrides, the interface's own dipole and the other properties are unchecked.", "properties": {"barrier for holes": {"bar": "missed, with an error in a change of 0.63 eV, where 0.5 was allowed and predicting no change gives 1.03", "least_change_taken_as_resolved": "0.65 eV"}}, "failed": {"barrier for electrons": "an error in a change of 1.63 eV, against a bar of 0.50 and 1.60 for predicting no change"}}, "known_limit": "Against 12 measured cases on GaN and SiC, ten of this method's conduction edges were within about 0.8 eV, as often high as low. MgO's was about 3 eV too low, and that of an oxide of Al and Ti 1.5 eV too high. So a change in the barrier for electrons between insulators was no better than predicting none.", "caveats": ["By our own rule, a cell is partly crystallised if its cations' strongest Bragg peak is over half a perfect crystal's. Glassy ones have 0.15 to 0.4 of it, and some lie between.", "The hybrid's gaps of these glasses can miss those of real films by about 2 eV either way. Silica's is 9.9 eV against a measured 8.9 (Afanas'ev and Stesmans, 2000), and MgO's barriers on GaN are 2.3 eV for holes and 0.1 for electrons, against a measured 1.2 and 2.8 (Supardan and colleagues, 2019)."], "against_photoemission": "This very pair wasn't compared. In the check's TiO₂ on GaN, the insulator's conduction edge over the channel's valence edge is 0.53 eV above one group's measured value, and the barrier for holes is 0.34 eV above one group's measured value. This design may miss by another amount.", "quench_ps": 13.8, "partly_crystallised": false, "strongest_bragg_peak_of_the_cations": 0.237, "barriers_ev": {"electrons": 0.473, "holes": 1.207}, "r2scan_gap_at_one_k_point_ev": 2.312, "largest_force_left_ev_angstrom": 0.078, "structure_from_learned_potential": {"lattice_angstrom": [[9.567, 5.524, 0.0], [-9.567, 5.524, 0.0], [0.0, 0.0, 46.194]], "sites_fractional": [["Ga", 0.9967, 0.5002, 0.606], ["Ga", 0.1639, 0.832, 0.6064], ["Ga", 0.9996, 0.9986, 0.6058], ["Ga", 0.1635, 0.3333, 0.6062], ["Ga", 0.3297, 0.6667, 0.6079], ["Ga", 0.3314, 0.1648, 0.607], ["Ga", 0.4973, 0.5007, 0.6092], ["Ga", 0.6617, 0.8339, 0.6058], ["Ga", 0.4947, 0.9977, 0.6071], ["Ga", 0.664, 0.3337, 0.6075], ["Ga", 0.8329, 0.6683, 0.6066], ["Ga", 0.8294, 0.1678, 0.6069], ["N", 0.1638, 0.6653, 0.593], ["N", 0.3296, 0.9979, 0.5926], ["N", 0.1662, 0.1678, 0.5934], ["N", 0.3316, 0.5007, 0.5941], ["N", 0.4938, 0.832, 0.5924], ["N", 0.4977, 0.3345, 0.5943], ["N", 0.6644, 0.6666, 0.594], ["N", 0.8322, 0.0017, 0.5939], ["N", 0.6617, 0.1655, 0.5935], ["N", 0.8295, 0.4993, 0.5931], ["N", 0.9985, 0.8314, 0.592], ["N", 0.996, 0.3328, 0.5925], ["Ga", 0.1668, 0.6666, 0.5511], ["Ga", 0.3329, 0.9994, 0.5509], ["Ga", 0.167, 0.167, 0.5511], ["Ga", 0.3337, 0.5006, 0.5517], ["Ga", 0.4986, 0.8332, 0.5509], ["Ga", 0.4997, 0.3336, 0.5517], ["Ga", 0.6662, 0.6661, 0.5515], ["Ga", 0.8332, 0.0005, 0.5512], ["Ga", 0.6658, 0.1664, 0.5513], ["Ga", 0.8328, 0.4998, 0.5511], ["Ga", 0.0, 0.8327, 0.5506], ["Ga", 0.9993, 0.3332, 0.5508], ["N", 0.0, 0.5, 0.5373], ["N", 0.1667, 0.8333, 0.5373], ["N", 0.0, 0.0, 0.5373], ["N", 0.1667, 0.3333, 0.5373], ["N", 0.3333, 0.6667, 0.5373], ["N", 0.3333, 0.1667, 0.5373], ["N", 0.5, 0.5, 0.5373], ["N", 0.6667, 0.8333, 0.5373], ["N", 0.5, 0.0, 0.5373], ["N", 0.6667, 0.3333, 0.5373], ["N", 0.8333, 0.6667, 0.5373], ["N", 0.8333, 0.1667, 0.5373], ["Ga", 0.0, 0.5, 0.4949], ["Ga", 0.1667, 0.8333, 0.4949], ["Ga", 0.0, 0.0, 0.4949], ["Ga", 0.1667, 0.3333, 0.4949], ["Ga", 0.3333, 0.6667, 0.4949], ["Ga", 0.3333, 0.1667, 0.4949], ["Ga", 0.5, 0.5, 0.4949], ["Ga", 0.6667, 0.8333, 0.4949], ["Ga", 0.5, 0.0, 0.4949], ["Ga", 0.6667, 0.3333, 0.4949], ["Ga", 0.8333, 0.6667, 0.4949], ["Ga", 0.8333, 0.1667, 0.4949], ["N", 0.1667, 0.6667, 0.4811], ["N", 0.3333, 1.0, 0.4811], ["N", 0.1667, 0.1667, 0.4811], ["N", 0.3333, 0.5, 0.4811], ["N", 0.5, 0.8333, 0.4811], ["N", 0.5, 0.3333, 0.4811], ["N", 0.6667, 0.6667, 0.4811], ["N", 0.8333, 1.0, 0.4811], ["N", 0.6667, 0.1667, 0.4811], ["N", 0.8333, 0.5, 0.4811], ["N", 0.0, 0.8333, 0.4811], ["N", 1.0, 0.3333, 0.4811], ["Ga", 0.1667, 0.6667, 0.4387], ["Ga", 0.3333, 1.0, 0.4387], ["Ga", 0.1667, 0.1667, 0.4387], ["Ga", 0.3333, 0.5, 0.4387], ["Ga", 0.5, 0.8333, 0.4387], ["Ga", 0.5, 0.3333, 0.4387], ["Ga", 0.6667, 0.6667, 0.4387], ["Ga", 0.8333, 1.0, 0.4387], ["Ga", 0.6667, 0.1667, 0.4387], ["Ga", 0.8333, 0.5, 0.4387], ["Ga", 0.0, 0.8333, 0.4387], ["Ga", 1.0, 0.3333, 0.4387], ["N", 0.0, 0.5, 0.4249], ["N", 0.1667, 0.8333, 0.4249], ["N", 0.0, 0.0, 0.4249], ["N", 0.1667, 0.3333, 0.4249], ["N", 0.3333, 0.6667, 0.4249], ["N", 0.3333, 0.1667, 0.4249], ["N", 0.5, 0.5, 0.4249], ["N", 0.6667, 0.8333, 0.4249], ["N", 0.5, 0.0, 0.4249], ["N", 0.6667, 0.3333, 0.4249], ["N", 0.8333, 0.6667, 0.4249], ["N", 0.8333, 0.1667, 0.4249], ["Ga", 0.0, 0.5, 0.3825], ["Ga", 0.1667, 0.8333, 0.3825], ["Ga", 0.0, 0.0, 0.3825], ["Ga", 0.1667, 0.3333, 0.3825], ["Ga", 0.3333, 0.6667, 0.3825], ["Ga", 0.3333, 0.1667, 0.3825], ["Ga", 0.5, 0.5, 0.3825], ["Ga", 0.6667, 0.8333, 0.3825], ["Ga", 0.5, 0.0, 0.3825], ["Ga", 0.6667, 0.3333, 0.3825], ["Ga", 0.8333, 0.6667, 0.3825], ["Ga", 0.8333, 0.1667, 0.3825], ["N", 0.1667, 0.6667, 0.3686], ["N", 0.3333, 1.0, 0.3686], ["N", 0.1667, 0.1667, 0.3686], ["N", 0.3333, 0.5, 0.3686], ["N", 0.5, 0.8333, 0.3686], ["N", 0.5, 0.3333, 0.3686], ["N", 0.6667, 0.6667, 0.3686], ["N", 0.8333, 1.0, 0.3686], ["N", 0.6667, 0.1667, 0.3686], ["N", 0.8333, 0.5, 0.3686], ["N", 0.0, 0.8333, 0.3686], ["N", 1.0, 0.3333, 0.3686], ["H", 0.3333, 1.0, 0.3466], ["H", 0.1667, 0.1667, 0.3466], ["H", 0.3333, 0.5, 0.3466], ["H", 0.5, 0.8333, 0.3466], ["H", 0.6667, 0.6667, 0.3466], ["H", 0.6667, 0.1667, 0.3466], ["H", 0.8333, 0.5, 0.3466], ["H", 0.0, 0.8333, 0.3466], ["H", 1.0, 0.3333, 0.3466], ["Ga", 0.9937, 0.4947, 0.0006], ["Ga", 0.1626, 0.8341, 0.9994], ["Ga", 0.9932, 0.9971, 0.002], ["Ga", 0.1633, 0.3337, 0.0014], ["Ga", 0.3305, 0.6641, 0.9989], ["Ga", 0.3339, 0.1657, 0.9997], ["Ga", 0.4944, 0.4979, 0.9991], ["Ga", 0.6604, 0.8321, 0.9995], ["Ga", 0.4961, 0.9948, 0.0003], ["Ga", 0.6614, 0.3341, 0.9983], ["Ga", 0.8318, 0.6657, 0.0018], ["Ga", 0.8289, 0.1632, 0.002], ["N", 0.1624, 0.6657, 0.0121], ["N", 0.3295, 0.9982, 0.0138], ["N", 0.1652, 0.1652, 0.0128], ["N", 0.3312, 0.4996, 0.0143], ["N", 0.494, 0.8291, 0.0148], ["N", 0.4964, 0.3332, 0.0138], ["N", 0.6623, 0.6645, 0.0127], ["N", 0.8265, 0.9954, 0.0149], ["N", 0.661, 0.1665, 0.0129], ["N", 0.8285, 0.4967, 0.0144], ["N", 0.9985, 0.8323, 0.0152], ["N", 0.9963, 0.3314, 0.0154], ["Ga", 0.1666, 0.6668, 0.0554], ["Ga", 0.3328, 0.9997, 0.056], ["Ga", 0.1671, 0.1667, 0.0559], ["Ga", 0.3337, 0.5005, 0.0561], ["Ga", 0.4992, 0.8326, 0.0563], ["Ga", 0.5, 0.3336, 0.0559], ["Ga", 0.6656, 0.6664, 0.0557], ["Ga", 0.8319, 0.9989, 0.0567], ["Ga", 0.6655, 0.167, 0.0557], ["Ga", 0.8325, 0.499, 0.0562], ["Ga", 0.0004, 0.8329, 0.0567], ["Ga", 0.9997, 0.3335, 0.0568], ["N", 0.0, 0.5, 0.0701], ["N", 0.1667, 0.8333, 0.0701], ["N", 0.0, 0.0, 0.0701], ["N", 0.1667, 0.3333, 0.0701], ["N", 0.3333, 0.6667, 0.0701], ["N", 0.3333, 0.1667, 0.0701], ["N", 0.5, 0.5, 0.0701], ["N", 0.6667, 0.8333, 0.0701], ["N", 0.5, 0.0, 0.0701], ["N", 0.6667, 0.3333, 0.0701], ["N", 0.8333, 0.6667, 0.0701], ["N", 0.8333, 0.1667, 0.0701], ["Ga", 0.0, 0.5, 0.1124], ["Ga", 0.1667, 0.8333, 0.1124], ["Ga", 0.0, 0.0, 0.1124], ["Ga", 0.1667, 0.3333, 0.1124], ["Ga", 0.3333, 0.6667, 0.1124], ["Ga", 0.3333, 0.1667, 0.1124], ["Ga", 0.5, 0.5, 0.1124], ["Ga", 0.6667, 0.8333, 0.1124], ["Ga", 0.5, 0.0, 0.1124], ["Ga", 0.6667, 0.3333, 0.1124], ["Ga", 0.8333, 0.6667, 0.1124], ["Ga", 0.8333, 0.1667, 0.1124], ["N", 0.1667, 0.6667, 0.1263], ["N", 0.3333, 1.0, 0.1263], ["N", 0.1667, 0.1667, 0.1263], ["N", 0.3333, 0.5, 0.1263], ["N", 0.5, 0.8333, 0.1263], ["N", 0.5, 0.3333, 0.1263], ["N", 0.6667, 0.6667, 0.1263], ["N", 0.8333, 1.0, 0.1263], ["N", 0.6667, 0.1667, 0.1263], ["N", 0.8333, 0.5, 0.1263], ["N", 0.0, 0.8333, 0.1263], ["N", 1.0, 0.3333, 0.1263], ["Ga", 0.1667, 0.6667, 0.1687], ["Ga", 0.3333, 1.0, 0.1687], ["Ga", 0.1667, 0.1667, 0.1687], ["Ga", 0.3333, 0.5, 0.1687], ["Ga", 0.5, 0.8333, 0.1687], ["Ga", 0.5, 0.3333, 0.1687], ["Ga", 0.6667, 0.6667, 0.1687], ["Ga", 0.8333, 1.0, 0.1687], ["Ga", 0.6667, 0.1667, 0.1687], ["Ga", 0.8333, 0.5, 0.1687], ["Ga", 0.0, 0.8333, 0.1687], ["Ga", 1.0, 0.3333, 0.1687], ["N", 0.0, 0.5, 0.1825], ["N", 0.1667, 0.8333, 0.1825], ["N", 0.0, 0.0, 0.1825], ["N", 0.1667, 0.3333, 0.1825], ["N", 0.3333, 0.6667, 0.1825], ["N", 0.3333, 0.1667, 0.1825], ["N", 0.5, 0.5, 0.1825], ["N", 0.6667, 0.8333, 0.1825], ["N", 0.5, 0.0, 0.1825], ["N", 0.6667, 0.3333, 0.1825], ["N", 0.8333, 0.6667, 0.1825], ["N", 0.8333, 0.1667, 0.1825], ["Ga", 0.0, 0.5, 0.2249], ["Ga", 0.1667, 0.8333, 0.2249], ["Ga", 0.0, 0.0, 0.2249], ["Ga", 0.1667, 0.3333, 0.2249], ["Ga", 0.3333, 0.6667, 0.2249], ["Ga", 0.3333, 0.1667, 0.2249], ["Ga", 0.5, 0.5, 0.2249], ["Ga", 0.6667, 0.8333, 0.2249], ["Ga", 0.5, 0.0, 0.2249], ["Ga", 0.6667, 0.3333, 0.2249], ["Ga", 0.8333, 0.6667, 0.2249], ["Ga", 0.8333, 0.1667, 0.2249], ["N", 0.1667, 0.6667, 0.2387], ["N", 0.3333, 1.0, 0.2387], ["N", 0.1667, 0.1667, 0.2387], ["N", 0.3333, 0.5, 0.2387], ["N", 0.5, 0.8333, 0.2387], ["N", 0.5, 0.3333, 0.2387], ["N", 0.6667, 0.6667, 0.2387], ["N", 0.8333, 1.0, 0.2387], ["N", 0.6667, 0.1667, 0.2387], ["N", 0.8333, 0.5, 0.2387], ["N", 0.0, 0.8333, 0.2387], ["N", 1.0, 0.3333, 0.2387], ["H", 0.3333, 1.0, 0.2608], ["H", 0.1667, 0.1667, 0.2608], ["H", 0.3333, 0.5, 0.2608], ["H", 0.5, 0.8333, 0.2608], ["H", 0.6667, 0.6667, 0.2608], ["H", 0.6667, 0.1667, 0.2608], ["H", 0.8333, 0.5, 0.2608], ["H", 0.0, 0.8333, 0.2608], ["H", 1.0, 0.3333, 0.2608], ["Ti", 0.8237, 0.5293, 0.6734], ["O", 0.3884, 0.4344, 0.7096], ["O", 0.0188, 0.9379, 0.9082], ["O", 0.3586, 0.8643, 0.8007], ["Ti", 0.1735, 0.6792, 0.6733], ["O", 0.9682, 0.4656, 0.8626], ["O", 0.6319, 0.1548, 0.7571], ["O", 0.9589, 0.4599, 0.961], ["O", 0.9374, 0.7687, 0.7459], ["O", 0.2854, 0.0596, 0.9053], ["O", 0.656, 0.37, 0.9588], ["Ga", 0.7719, 0.6613, 0.8165], ["O", 0.3728, 0.6189, 0.7599], ["O", 0.1523, 0.357, 0.9622], ["Ti", 0.323, 0.9905, 0.8187], ["O", 0.1853, 0.9448, 0.8482], ["Ga", 0.4776, 0.0721, 0.7324], ["O", 0.1295, 0.3284, 0.6454], ["Ti", 0.5061, 0.8347, 0.6698], ["O", 0.3737, 0.1667, 0.9595], ["O", 0.006, 0.9667, 0.6441], ["O", 0.8964, 0.1871, 0.8566], ["O", 0.8869, 0.8446, 0.8252], ["Ga", 0.7494, 0.337, 0.7696], ["O", 0.1225, 0.1349, 0.8605], ["Ti", 0.4918, 0.8169, 0.9368], ["O", 0.1254, 0.3689, 0.7471], ["O", 0.0693, 0.0867, 0.7523], ["O", 0.8749, 0.2169, 0.7522], ["O", 0.8682, 0.3176, 0.912], ["Ti", 0.003, 0.3438, 0.6646], ["O", 0.3234, 0.07, 0.7463], ["Ti", 0.9819, 0.3638, 0.7252], ["O", 0.4975, 0.1332, 0.6947], ["Ti", 0.1378, 0.1268, 0.9005], ["Ti", 0.9292, 0.5161, 0.8283], ["O", 0.8503, 0.1642, 0.9631], ["O", 0.4235, 0.9753, 0.8515], ["O", 0.9577, 0.2173, 0.6985], ["Ti", 0.5536, 0.7497, 0.879], ["O", 0.9013, 0.9135, 0.6963], ["O", 0.8524, 0.6688, 0.6465], ["O", 0.5741, 0.8635, 0.7876], ["Ti", 0.9761, 0.3027, 0.9427], ["O", 0.8403, 0.0702, 0.7929], ["O", 0.5261, 0.713, 0.6929], ["Ti", 0.3672, 0.7734, 0.7654], ["O", 0.1539, 0.9438, 0.7953], ["O", 0.1108, 0.1397, 0.8052], ["O", 0.8289, 0.2016, 0.6469], ["Ti", 0.6851, 0.009, 0.7638], ["O", 0.1716, 0.7292, 0.8779], ["Ga", 0.9326, 0.9215, 0.7361], ["O", 0.3339, 0.6506, 0.9589], ["O", 0.1381, 0.4623, 0.9139], ["Ti", 0.4606, 0.3352, 0.9358], ["O", 0.3923, 0.7151, 0.8518], ["Ti", 0.1754, 0.2949, 0.8351], ["Ti", 0.6734, 0.1981, 0.6721], ["Ti", 0.2404, 0.1152, 0.7725], ["O", 0.83, 0.3499, 0.807], ["O", 0.6496, 0.8688, 0.8467], ["O", 0.1195, 0.6163, 0.8218], ["O", 0.8625, 0.6031, 0.9105], ["Ti", 0.9869, 0.8422, 0.9421], ["O", 0.1005, 0.4919, 0.6955], ["Ti", 0.828, 0.1845, 0.8218], ["O", 0.0017, 0.5028, 0.6465], ["O", 0.3187, 0.8219, 0.6903], ["O", 0.6911, 0.5382, 0.6932], ["O", 0.4231, 0.6384, 0.91], ["Ti", 0.0178, 0.2102, 0.7747], ["O", 0.4888, 0.5018, 0.6486], ["Ti", 0.2895, 0.4914, 0.9329], ["O", 0.1716, 0.9684, 0.691], ["Ti", 0.9973, 0.6614, 0.7608], ["O", 0.6607, 0.6646, 0.8807], ["O", 0.1587, 0.8666, 0.9582], ["O", 0.3344, 0.134, 0.6459], ["O", 0.8634, 0.67, 0.9624], ["O", 0.9054, 0.4692, 0.7476], ["O", 0.0495, 0.3184, 0.8067], ["Ga", 0.3365, 0.9947, 0.941], ["O", 0.6189, 0.3839, 0.7776], ["Ga", 0.8287, 0.4978, 0.9438], ["O", 0.9691, 0.9623, 0.9631], ["O", 0.6101, 0.8861, 0.9044], ["Ga", 0.8205, 0.0266, 0.6986], ["O", 0.6597, 0.019, 0.6879], ["O", 0.7747, 0.951, 0.738], ["O", 0.3374, 0.329, 0.7693], ["Ti", 0.5253, 0.5478, 0.6857], ["O", 0.6803, 0.341, 0.6479], ["O", 0.3885, 0.1661, 0.8033], ["Ti", 0.0603, 0.9792, 0.8281], ["O", 0.3754, 0.8881, 0.9131], ["O", 0.3516, 0.3664, 0.8285], ["Ga", 0.3194, 0.4511, 0.7434], ["Ti", 0.7202, 0.5442, 0.8852], ["O", 0.9049, 0.6263, 0.7964], ["O", 0.3213, 0.6854, 0.648], ["Ti", 0.4826, 0.3893, 0.7971], ["Ti", 0.5284, 0.8937, 0.8274], ["O", 0.6264, 0.8408, 0.644], ["O", 0.1664, 0.8277, 0.6473], ["O", 0.4892, 0.0004, 0.6474], ["O", 0.2979, 0.3116, 0.9173], ["O", 0.4652, 0.959, 0.9614], ["Ti", 0.0118, 0.858, 0.6711], ["O", 0.9959, 0.668, 0.6889], ["O", 0.4592, 0.4682, 0.9588], ["O", 0.4872, 0.9119, 0.7405], ["O", 0.6417, 0.0871, 0.8206], ["O", 0.8084, 0.34, 0.6934], ["Ti", 0.2936, 0.9166, 0.8818], ["Ti", 0.198, 0.6095, 0.856], ["O", 0.1804, 0.7215, 0.7566], ["O", 0.6217, 0.8265, 0.9609], ["O", 0.5801, 0.3944, 0.9042], ["O", 0.1722, 0.4227, 0.8607], ["Ti", 0.9867, 0.3275, 0.8846], ["Ti", 0.3301, 0.0102, 0.6701], ["O", 0.5917, 0.5735, 0.8062], ["O", 0.7891, 0.5509, 0.8464], ["O", 0.0229, 0.1983, 0.9103]]}, "structure_after_r2scan": {"lattice_angstrom": [[9.567, 5.524, 0.0], [-9.567, 5.524, 0.0], [0.0, 0.0, 46.194]], "sites_fractional": [["Ga", 0.9988, 0.5009, 0.6065], ["Ga", 0.1668, 0.8333, 0.6068], ["Ga", 0.0016, 0.9987, 0.6062], ["Ga", 0.1651, 0.3338, 0.6068], ["Ga", 0.3323, 0.6679, 0.6081], ["Ga", 0.3339, 0.1658, 0.6073], ["Ga", 0.5003, 0.5018, 0.6087], ["Ga", 0.6643, 0.8345, 0.6059], ["Ga", 0.4974, 0.9985, 0.6073], ["Ga", 0.6656, 0.3342, 0.6072], ["Ga", 0.8358, 0.669, 0.6071], ["Ga", 0.832, 0.1689, 0.6071], ["N", 0.166, 0.6664, 0.5934], ["N", 0.3322, 0.9991, 0.5928], ["N", 0.1681, 0.1685, 0.5938], ["N", 0.3332, 0.5014, 0.5944], ["N", 0.4962, 0.8327, 0.5926], ["N", 0.4995, 0.335, 0.5941], ["N", 0.6678, 0.668, 0.5939], ["N", 0.8348, 0.0028, 0.594], ["N", 0.6645, 0.1662, 0.5936], ["N", 0.832, 0.5, 0.5933], ["N", 0.0014, 0.8325, 0.5923], ["N", 0.9984, 0.3339, 0.5928], ["Ga", 0.167, 0.6669, 0.5513], ["Ga", 0.3333, 0.9997, 0.5511], ["Ga", 0.1673, 0.1672, 0.5514], ["Ga", 0.3336, 0.5007, 0.5518], ["Ga", 0.4988, 0.8333, 0.551], ["Ga", 0.5, 0.3337, 0.5516], ["Ga", 0.6669, 0.6665, 0.5515], ["Ga", 0.8337, 0.0007, 0.5513], ["Ga", 0.6661, 0.1664, 0.5514], ["Ga", 0.8332, 0.5, 0.5512], ["Ga", 0.0004, 0.8328, 0.5508], ["Ga", 0.9997, 0.3335, 0.551], ["N", 0.0, 0.5, 0.5373], ["N", 0.1667, 0.8333, 0.5373], ["N", 0.0, 0.0, 0.5373], ["N", 0.1667, 0.3333, 0.5373], ["N", 0.3333, 0.6667, 0.5373], ["N", 0.3333, 0.1667, 0.5373], ["N", 0.5, 0.5, 0.5373], ["N", 0.6667, 0.8333, 0.5373], ["N", 0.5, 0.0, 0.5373], ["N", 0.6667, 0.3333, 0.5373], ["N", 0.8333, 0.6667, 0.5373], ["N", 0.8333, 0.1667, 0.5373], ["Ga", 0.0, 0.5, 0.4949], ["Ga", 0.1667, 0.8333, 0.4949], ["Ga", 0.0, 0.0, 0.4949], ["Ga", 0.1667, 0.3333, 0.4949], ["Ga", 0.3333, 0.6667, 0.4949], ["Ga", 0.3333, 0.1667, 0.4949], ["Ga", 0.5, 0.5, 0.4949], ["Ga", 0.6667, 0.8333, 0.4949], ["Ga", 0.5, 0.0, 0.4949], ["Ga", 0.6667, 0.3333, 0.4949], ["Ga", 0.8333, 0.6667, 0.4949], ["Ga", 0.8333, 0.1667, 0.4949], ["N", 0.1667, 0.6667, 0.4811], ["N", 0.3333, 1.0, 0.4811], ["N", 0.1667, 0.1667, 0.4811], ["N", 0.3333, 0.5, 0.4811], ["N", 0.5, 0.8333, 0.4811], ["N", 0.5, 0.3333, 0.4811], ["N", 0.6667, 0.6667, 0.4811], ["N", 0.8333, 1.0, 0.4811], ["N", 0.6667, 0.1667, 0.4811], ["N", 0.8333, 0.5, 0.4811], ["N", 0.0, 0.8333, 0.4811], ["N", 1.0, 0.3333, 0.4811], ["Ga", 0.1667, 0.6667, 0.4387], ["Ga", 0.3333, 1.0, 0.4387], ["Ga", 0.1667, 0.1667, 0.4387], ["Ga", 0.3333, 0.5, 0.4387], ["Ga", 0.5, 0.8333, 0.4387], ["Ga", 0.5, 0.3333, 0.4387], ["Ga", 0.6667, 0.6667, 0.4387], ["Ga", 0.8333, 1.0, 0.4387], ["Ga", 0.6667, 0.1667, 0.4387], ["Ga", 0.8333, 0.5, 0.4387], ["Ga", 0.0, 0.8333, 0.4387], ["Ga", 1.0, 0.3333, 0.4387], ["N", 0.0, 0.5, 0.4249], ["N", 0.1667, 0.8333, 0.4249], ["N", 0.0, 0.0, 0.4249], ["N", 0.1667, 0.3333, 0.4249], ["N", 0.3333, 0.6667, 0.4249], ["N", 0.3333, 0.1667, 0.4249], ["N", 0.5, 0.5, 0.4249], ["N", 0.6667, 0.8333, 0.4249], ["N", 0.5, 0.0, 0.4249], ["N", 0.6667, 0.3333, 0.4249], ["N", 0.8333, 0.6667, 0.4249], ["N", 0.8333, 0.1667, 0.4249], ["Ga", 0.0, 0.5, 0.3825], ["Ga", 0.1667, 0.8333, 0.3825], ["Ga", 0.0, 0.0, 0.3825], ["Ga", 0.1667, 0.3333, 0.3825], ["Ga", 0.3333, 0.6667, 0.3825], ["Ga", 0.3333, 0.1667, 0.3825], ["Ga", 0.5, 0.5, 0.3825], ["Ga", 0.6667, 0.8333, 0.3825], ["Ga", 0.5, 0.0, 0.3825], ["Ga", 0.6667, 0.3333, 0.3825], ["Ga", 0.8333, 0.6667, 0.3825], ["Ga", 0.8333, 0.1667, 0.3825], ["N", 0.1667, 0.6667, 0.3686], ["N", 0.3333, 1.0, 0.3686], ["N", 0.1667, 0.1667, 0.3686], ["N", 0.3333, 0.5, 0.3686], ["N", 0.5, 0.8333, 0.3686], ["N", 0.5, 0.3333, 0.3686], ["N", 0.6667, 0.6667, 0.3686], ["N", 0.8333, 1.0, 0.3686], ["N", 0.6667, 0.1667, 0.3686], ["N", 0.8333, 0.5, 0.3686], ["N", 0.0, 0.8333, 0.3686], ["N", 1.0, 0.3333, 0.3686], ["H", 0.3333, 1.0, 0.3466], ["H", 0.1667, 0.1667, 0.3466], ["H", 0.3333, 0.5, 0.3466], ["H", 0.5, 0.8333, 0.3466], ["H", 0.6667, 0.6667, 0.3466], ["H", 0.6667, 0.1667, 0.3466], ["H", 0.8333, 0.5, 0.3466], ["H", 0.0, 0.8333, 0.3466], ["H", 1.0, 0.3333, 0.3466], ["Ga", 0.9989, 0.4961, 0.0006], ["Ga", 0.1681, 0.8365, 0.9995], ["Ga", 0.9982, 0.9991, 0.0019], ["Ga", 0.1685, 0.3353, 0.0013], ["Ga", 0.3359, 0.666, 0.999], ["Ga", 0.3392, 0.167, 0.9996], ["Ga", 0.4993, 0.4992, 0.9991], ["Ga", 0.6652, 0.8334, 0.0001], ["Ga", 0.501, 0.9963, 0.0006], ["Ga", 0.6664, 0.336, 0.9986], ["Ga", 0.8371, 0.6681, 0.0016], ["Ga", 0.8343, 0.1651, 0.0016], ["N", 0.1674, 0.6674, 0.012], ["N", 0.3345, 0.9999, 0.014], ["N", 0.1703, 0.1669, 0.0128], ["N", 0.3361, 0.5013, 0.0142], ["N", 0.4984, 0.8304, 0.015], ["N", 0.5011, 0.3347, 0.0138], ["N", 0.6672, 0.6656, 0.0128], ["N", 0.8315, 0.9975, 0.0149], ["N", 0.6666, 0.1685, 0.0128], ["N", 0.8336, 0.4989, 0.0143], ["N", 0.0033, 0.8343, 0.0151], ["N", 0.0014, 0.333, 0.0153], ["Ga", 0.1672, 0.6671, 0.0554], ["Ga", 0.3333, 0.9999, 0.0561], ["Ga", 0.1678, 0.167, 0.0559], ["Ga", 0.3343, 0.5008, 0.0561], ["Ga", 0.4995, 0.8327, 0.0564], ["Ga", 0.5004, 0.3339, 0.0559], ["Ga", 0.6663, 0.6664, 0.0557], ["Ga", 0.8326, 0.9993, 0.0567], ["Ga", 0.6664, 0.1673, 0.0557], ["Ga", 0.8331, 0.4993, 0.0562], ["Ga", 0.0008, 0.8332, 0.0567], ["Ga", 0.0003, 0.3335, 0.0568], ["N", 0.0, 0.5, 0.0701], ["N", 0.1667, 0.8333, 0.0701], ["N", 0.0, 0.0, 0.0701], ["N", 0.1667, 0.3333, 0.0701], ["N", 0.3333, 0.6667, 0.0701], ["N", 0.3333, 0.1667, 0.0701], ["N", 0.5, 0.5, 0.0701], ["N", 0.6667, 0.8333, 0.0701], ["N", 0.5, 0.0, 0.0701], ["N", 0.6667, 0.3333, 0.0701], ["N", 0.8333, 0.6667, 0.0701], ["N", 0.8333, 0.1667, 0.0701], ["Ga", 0.0, 0.5, 0.1124], ["Ga", 0.1667, 0.8333, 0.1124], ["Ga", 0.0, 0.0, 0.1124], ["Ga", 0.1667, 0.3333, 0.1124], ["Ga", 0.3333, 0.6667, 0.1124], ["Ga", 0.3333, 0.1667, 0.1124], ["Ga", 0.5, 0.5, 0.1124], ["Ga", 0.6667, 0.8333, 0.1124], ["Ga", 0.5, 0.0, 0.1124], ["Ga", 0.6667, 0.3333, 0.1124], ["Ga", 0.8333, 0.6667, 0.1124], ["Ga", 0.8333, 0.1667, 0.1124], ["N", 0.1667, 0.6667, 0.1263], ["N", 0.3333, 1.0, 0.1263], ["N", 0.1667, 0.1667, 0.1263], ["N", 0.3333, 0.5, 0.1263], ["N", 0.5, 0.8333, 0.1263], ["N", 0.5, 0.3333, 0.1263], ["N", 0.6667, 0.6667, 0.1263], ["N", 0.8333, 1.0, 0.1263], ["N", 0.6667, 0.1667, 0.1263], ["N", 0.8333, 0.5, 0.1263], ["N", 0.0, 0.8333, 0.1263], ["N", 1.0, 0.3333, 0.1263], ["Ga", 0.1667, 0.6667, 0.1687], ["Ga", 0.3333, 1.0, 0.1687], ["Ga", 0.1667, 0.1667, 0.1687], ["Ga", 0.3333, 0.5, 0.1687], ["Ga", 0.5, 0.8333, 0.1687], ["Ga", 0.5, 0.3333, 0.1687], ["Ga", 0.6667, 0.6667, 0.1687], ["Ga", 0.8333, 1.0, 0.1687], ["Ga", 0.6667, 0.1667, 0.1687], ["Ga", 0.8333, 0.5, 0.1687], ["Ga", 0.0, 0.8333, 0.1687], ["Ga", 1.0, 0.3333, 0.1687], ["N", 0.0, 0.5, 0.1825], ["N", 0.1667, 0.8333, 0.1825], ["N", 0.0, 0.0, 0.1825], ["N", 0.1667, 0.3333, 0.1825], ["N", 0.3333, 0.6667, 0.1825], ["N", 0.3333, 0.1667, 0.1825], ["N", 0.5, 0.5, 0.1825], ["N", 0.6667, 0.8333, 0.1825], ["N", 0.5, 0.0, 0.1825], ["N", 0.6667, 0.3333, 0.1825], ["N", 0.8333, 0.6667, 0.1825], ["N", 0.8333, 0.1667, 0.1825], ["Ga", 0.0, 0.5, 0.2249], ["Ga", 0.1667, 0.8333, 0.2249], ["Ga", 0.0, 0.0, 0.2249], ["Ga", 0.1667, 0.3333, 0.2249], ["Ga", 0.3333, 0.6667, 0.2249], ["Ga", 0.3333, 0.1667, 0.2249], ["Ga", 0.5, 0.5, 0.2249], ["Ga", 0.6667, 0.8333, 0.2249], ["Ga", 0.5, 0.0, 0.2249], ["Ga", 0.6667, 0.3333, 0.2249], ["Ga", 0.8333, 0.6667, 0.2249], ["Ga", 0.8333, 0.1667, 0.2249], ["N", 0.1667, 0.6667, 0.2387], ["N", 0.3333, 1.0, 0.2387], ["N", 0.1667, 0.1667, 0.2387], ["N", 0.3333, 0.5, 0.2387], ["N", 0.5, 0.8333, 0.2387], ["N", 0.5, 0.3333, 0.2387], ["N", 0.6667, 0.6667, 0.2387], ["N", 0.8333, 1.0, 0.2387], ["N", 0.6667, 0.1667, 0.2387], ["N", 0.8333, 0.5, 0.2387], ["N", 0.0, 0.8333, 0.2387], ["N", 1.0, 0.3333, 0.2387], ["H", 0.3333, 1.0, 0.2608], ["H", 0.1667, 0.1667, 0.2608], ["H", 0.3333, 0.5, 0.2608], ["H", 0.5, 0.8333, 0.2608], ["H", 0.6667, 0.6667, 0.2608], ["H", 0.6667, 0.1667, 0.2608], ["H", 0.8333, 0.5, 0.2608], ["H", 0.0, 0.8333, 0.2608], ["H", 1.0, 0.3333, 0.2608], ["Ti", 0.8375, 0.5331, 0.6739], ["O", 0.4079, 0.4316, 0.7082], ["O", 0.0443, 0.9449, 0.9085], ["O", 0.3824, 0.862, 0.8011], ["Ti", 0.1862, 0.6865, 0.6737], ["O", 0.0031, 0.4792, 0.8639], ["O", 0.6577, 0.1506, 0.7544], ["O", 0.9688, 0.4621, 0.9609], ["O", 0.9564, 0.7743, 0.7472], ["O", 0.3129, 0.0666, 0.9051], ["O", 0.666, 0.3742, 0.959], ["Ga", 0.806, 0.6687, 0.8169], ["O", 0.3886, 0.6093, 0.7606], ["O", 0.1643, 0.3596, 0.9621], ["Ti", 0.3588, 0.9983, 0.8182], ["O", 0.2289, 0.9659, 0.8487], ["Ga", 0.5009, 0.0625, 0.7312], ["O", 0.1303, 0.3306, 0.6461], ["Ti", 0.5177, 0.8393, 0.6704], ["O", 0.3847, 0.1698, 0.9598], ["O", 0.0131, 0.9705, 0.6446], ["O", 0.9044, 0.1886, 0.8567], ["O", 0.9244, 0.8499, 0.8269], ["Ga", 0.7817, 0.3298, 0.7689], ["O", 0.1499, 0.1432, 0.8604], ["Ti", 0.5057, 0.8197, 0.937], ["O", 0.1536, 0.3617, 0.7463], ["O", 0.0989, 0.088, 0.7532], ["O", 0.9086, 0.2473, 0.7591], ["O", 0.8865, 0.3181, 0.9109], ["Ti", 0.0044, 0.3455, 0.6656], ["O", 0.3493, 0.0637, 0.7464], ["Ti", 0.0141, 0.3736, 0.727], ["O", 0.5071, 0.1333, 0.6948], ["Ti", 0.1612, 0.1342, 0.9005], ["Ti", 0.9549, 0.5172, 0.8289], ["O", 0.8622, 0.1692, 0.9628], ["O", 0.4649, 0.9848, 0.8508], ["O", 0.9611, 0.2222, 0.7009], ["Ti", 0.5798, 0.757, 0.8801], ["O", 0.9115, 0.9186, 0.6976], ["O", 0.8648, 0.6731, 0.6465], ["O", 0.5899, 0.8387, 0.7889], ["Ti", 0.9895, 0.3061, 0.9423], ["O", 0.8787, 0.0641, 0.7935], ["O", 0.5356, 0.7156, 0.6933], ["Ti", 0.3822, 0.7638, 0.7663], ["O", 0.1874, 0.9497, 0.796], ["O", 0.1526, 0.1511, 0.8052], ["O", 0.8341, 0.202, 0.6473], ["Ti", 0.697, 0.0043, 0.7701], ["O", 0.2069, 0.7427, 0.8749], ["Ga", 0.9519, 0.9276, 0.7371], ["O", 0.3459, 0.6538, 0.959], ["O", 0.1567, 0.4663, 0.9137], ["Ti", 0.4762, 0.3382, 0.9362], ["O", 0.4229, 0.7148, 0.8512], ["Ti", 0.2139, 0.3031, 0.8349], ["Ti", 0.6805, 0.2033, 0.6715], ["Ti", 0.2734, 0.1195, 0.7718], ["O", 0.8532, 0.351, 0.809], ["O", 0.6794, 0.8819, 0.8486], ["O", 0.1473, 0.6087, 0.821], ["O", 0.8787, 0.6, 0.9102], ["Ti", 0.001, 0.8491, 0.9422], ["O", 0.1124, 0.4972, 0.6964], ["Ti", 0.8626, 0.1879, 0.8202], ["O", 0.0047, 0.5035, 0.6471], ["O", 0.3306, 0.8274, 0.6912], ["O", 0.706, 0.5465, 0.6932], ["O", 0.4436, 0.6429, 0.9104], ["Ti", 0.0456, 0.2086, 0.7754], ["O", 0.5017, 0.5082, 0.648], ["Ti", 0.3069, 0.4974, 0.9334], ["O", 0.18, 0.9721, 0.6913], ["Ti", 0.0186, 0.6658, 0.7607], ["O", 0.6882, 0.6734, 0.8818], ["O", 0.1706, 0.8719, 0.9584], ["O", 0.3421, 0.1393, 0.6462], ["O", 0.8746, 0.6749, 0.9622], ["O", 0.9302, 0.4784, 0.747], ["O", 0.0728, 0.3146, 0.8084], ["Ga", 0.3499, 0.9975, 0.9407], ["O", 0.6569, 0.3848, 0.778], ["Ga", 0.8399, 0.503, 0.9443], ["O", 0.9828, 0.9699, 0.9628], ["O", 0.63, 0.8919, 0.9056], ["Ga", 0.8253, 0.0283, 0.7017], ["O", 0.6663, 0.0195, 0.6891], ["O", 0.8034, 0.9699, 0.7413], ["O", 0.3761, 0.3317, 0.7681], ["Ti", 0.5414, 0.5542, 0.6849], ["O", 0.682, 0.34, 0.6474], ["O", 0.4242, 0.1719, 0.8028], ["Ti", 0.0973, 0.9888, 0.828], ["O", 0.3911, 0.8873, 0.9138], ["O", 0.3903, 0.3758, 0.8283], ["Ga", 0.3478, 0.4481, 0.7429], ["Ti", 0.7378, 0.5444, 0.8851], ["O", 0.9392, 0.633, 0.7976], ["O", 0.3274, 0.6887, 0.6482], ["Ti", 0.5213, 0.3948, 0.7963], ["Ti", 0.5518, 0.8846, 0.827], ["O", 0.635, 0.8436, 0.6442], ["O", 0.1764, 0.8327, 0.6476], ["O", 0.4957, 0.002, 0.6475], ["O", 0.3148, 0.3144, 0.9173], ["O", 0.4765, 0.9625, 0.9618], ["Ti", 0.0189, 0.8616, 0.6715], ["O", 0.008, 0.674, 0.6892], ["O", 0.4703, 0.4716, 0.9587], ["O", 0.5064, 0.9036, 0.7428], ["O", 0.6724, 0.0757, 0.8097], ["O", 0.816, 0.348, 0.6918], ["Ti", 0.3294, 0.9275, 0.8807], ["Ti", 0.2242, 0.6101, 0.8553], ["O", 0.2009, 0.7207, 0.7565], ["O", 0.6338, 0.8288, 0.9615], ["O", 0.5948, 0.3977, 0.9041], ["O", 0.1982, 0.4232, 0.8608], ["Ti", 0.0079, 0.3294, 0.8842], ["Ti", 0.3388, 0.0161, 0.6704], ["O", 0.6285, 0.5802, 0.805], ["O", 0.8118, 0.5507, 0.8468], ["O", 0.0425, 0.2016, 0.9098]]}, "definitions": "The barrier for holes is the channel's valence edge less the insulator's, and that for electrons is the insulator's conduction edge less the channel's. By our own rule, the glass's valence edge passes over one filled level for every 20 anions, which in oxides usually puts it 0.2 to 0.7 eV under the highest, and with nitrogen can put it further. Its conduction edge passes over up to as many empty levels that are spread over fewer than ten atoms.", "run_times": ["r²SCAN and HSE06 on the channel's crystal (4 atoms): 11 s on 16 vCPUs (Intel Xeon).", "melt, quench and vibrations of the glass with PET-MAD, 6 runs (116 atoms): 2,723 to 2,980 s each on 4 vCPUs (AMD EPYC).", "r²SCAN relaxation of the glass in the DFT code, 6 runs (116 atoms): 163 to 1,344 s each on 16 vCPUs (AMD EPYC).", "levels of the glass in the DFT code, once with HSE06 and twice with dielectric-dependent PBE0, 6 runs (116 atoms): 419 to 991 s each on 16 vCPUs (AMD EPYC, Intel Xeon).", "melt and quench of the insulator on the channel with PET-MAD, 10 runs (293 atoms): 1,425 to 4,630 s each on 16 vCPUs (AMD EPYC).", "r²SCAN relaxation of the stack in the DFT code, 10 runs (383 atoms): 348 to 1,400 s each on 16 vCPUs (AMD EPYC, Intel Xeon)."]}